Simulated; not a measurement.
{"formula": "Bi3Mn4O12(NO3)", "space_group": "P312", "property": "lattice thermal conductivity", "of": {"temperature_K": 600}, "method": {"name": "the phonons' Boltzmann equation with three-phonon, four-phonon and isotope scattering but none by spins, and wave-like tunnelling between branches, on forces from r²SCAN+U+rVV10", "program": "The DFT code, phono3py 4.13 and FourPhonon 1.3, with our own scripts for the force constants", "known_error": "In our tests near 300 K, some in PBEsol, crystals that were too anharmonic for this method or had imaginary modes came out at 0.3 to 4 times the measured value."}, "notes": ["The crystal is taken as perfectly ordered, and any mixing of its elements on one kind of site, as in a solid solution, would usually lower the conductivity, and greatly if their masses differ widely.", "An element's sites are numbered in the order in which the structure lists them.", "Wavevectors q are in the reciprocal axes of the conventional cell.", "The vibrations are calculated without spin–orbit coupling, which can shift them with such heavy atoms.", "The remaining notes are on the crystal's structure and ground state.", "In our tests on oxides, the gap in r²SCAN with a U missed measured ones by 0.5 eV on average, and was about as often too wide as too narrow.", "With spin–orbit coupling a gap in r²SCAN+U+rVV10 is usually too narrow, so it needn't be nearer the real one than the gap without.", "r²SCAN+U+rVV10 can choose the wrong magnetic order, or give one to a crystal that really has none."], "caution": "Some of these results are doubtful; see the notes after them.", "values": {"conductivity_W_per_m_K": null}, "structure": {"cell": {"a": 4.961, "c": 13.038}, "sites": [["Bi", "1a", 0, 0, 0], ["Bi", "2g", 0, 0, 0.3565], ["Mn", "2h", "1/3", "2/3", 0.1862], ["Mn", "2i", "2/3", "1/3", 0.1866], ["N", "1d", "1/3", "2/3", 0.5], ["O", "3k", 0.4792, 0.5208, 0.5], ["O", "6l", 0.0008, 0.3634, 0.7297], ["O", "6l", 0.3763, 0.0003, 0.1093]], "relaxed_in": "r²SCAN+U+rVV10 (U = 1.7 eV on Mn)", "starting_structure": "a calculated one from the Materials Project"}, "ground_state": {"method": "r²SCAN+U+rVV10", "program": "dft", "energy_above_hull_meV_per_atom": 0, "magnetic_order": "antiferromagnetic"}, "notes_on_the_results": {"notes": ["The conductivity isn't settled, since the calculation gives its phonons a mean width of 28.6% of their frequencies, counting none as over 100%, which is too wide for the method, whose limit is 8%. That width may be the method's error, since the crystal has stiff bonds, with phonons up to 1389 cm⁻¹, and where such bonds swing, as in a molecular ion, this method can overstate four-phonon scattering. Without four-phonon scattering, whose calculated rates are unsure once they are so high, the mean width would be 3.3%. The fitted force constants give no imaginary phonon.", "Much of the heat would pass by tunnelling between modes, which this method overestimates in a crystal of weakly bound layers, chains or molecules. The solution itself came to 1.23 W/(m K), as a mean over directions. That and the figures below may be far off, and count as no values. In our tests, crystals that were too anharmonic mostly came out at 0.4 to 0.9 times their measured conductivities, but CuI at 4 times. The force constants were fitted to the forces in 32 randomly displaced supercells, with Born charges found by perturbation theory with PBEsol+U, on the crystal as relaxed in that, with a U of 3.9 eV on Mn.", "By direction, the solution came to 1.65 W/(m K) in the plane of a and b, and 0.39 along c. The lowest isn't settled, since much of it is tunnelling between modes, which this method overestimates across weakly bound layers or chains.", "The forces are those of the antiferromagnetic state that was calculated, at 0 K. Its spins then have less symmetry than the crystal, so the fit averages the force constants over their domains, and misses the harmonic forces by 2.0%. Heat that the spins carry is left out, and so is their scattering of phonons. That scattering would lower the lattice's part, above all where the spins are disordered. In our test at 300 K, MnF₂, MnO and MnTe, and NiO and Fe₂O₃ with a U, came out at 0.7 to 1.4 times their measured conductivities, but Cr₂O₃ at 3.4 times.", "The heat capacity is 3.09 MJ/(m³ K). In displacements as large as classical thermal motion's, the cubic forces are 19% of the harmonic ones. The strongest bonds set that figure, which says little of a loosely held atom. Over all the modes, most of which carry little heat, the phonons' widths are on average 28.6% of their frequencies, and would be 3.3% without four-phonon scattering. Four-phonon collisions make 27% of the scattering of those that carry the heat.", "Half of the heat is carried by phonons below 246 cm⁻¹, and nine tenths below 513, in a spectrum that reaches 1389 and whose widest gap runs from 1082 to 1371. Half is carried by free paths of over 1.2 nm, in modes that hold 3.2% of the heat capacity. Half is carried by phonons that are faster than 2.1 km/s, and half by those that live longer than 0.70 ps. These medians follow whichever modes still carry the heat, so more scattering can raise them.", "By frequency, in steps of 100 cm⁻¹ from zero, the shares of the heat are 26, 11, 23, 26, 2, 6 and 5%, with 1% above 700. By branch, counted from the lowest at each wavevector, the first 6 carry 9, 8, 9, 0, 0 and 0%, and the other 63 together 74%.", "These are the 8 modes with the largest shares of the heat on this mesh of 243 wavevectors, each with its number of equivalent wavevectors, its frequency, speed and lifetime, and their joint share: branch 3 at q = (1/9, 0, 0), ×6, 48 cm⁻¹, 4.9 km/s, 1.3 ps, 4.7%; branch 2 at q = (1/9, 0, 0), ×6, 28 cm⁻¹, 3.0 km/s, 2.9 ps, 4.0%; branch 3 at q = (1/9, 0, 1/3), ×12, 46 cm⁻¹, 3.2 km/s, 1.6 ps, 3.3%; branch 1 at q = (1/9, 0, 1/3), ×12, 29 cm⁻¹, 2.4 km/s, 1.8 ps, 2.9%; branch 1 at q = (1/9, 0, 0), ×6, 17 cm⁻¹, 2.6 km/s, 2.6 ps, 2.7%; branch 2 at q = (1/9, 0, 1/3), ×12, 32 cm⁻¹, 2.1 km/s, 2.1 ps, 2.7%; branch 1 at q = (1/9, 1/9, 0), ×6, 35 cm⁻¹, 2.5 km/s, 2.5 ps, 1.9%; branch 20 at q = (2/9, 1/9, 0), ×12, 200 cm⁻¹, 2.6 km/s, 1.0 ps, 1.3%. The modes nearest Γ also stand for the longer waves that the mesh misses, so their shares, and those of the lowest frequencies, depend on the mesh. The four-phonon rates are sampled at random, so the lifetime and share of a mode that is scattered mostly that way can be far off.", "It would be 55% higher without four-phonon scattering, the same with one isotope of each element, and the same by relaxation times, which treat every collision as resisting the flow. The rise without four-phonon scattering is more than those collisions' share suggests, partly since it rests on modes with little other scattering, which are sampled coarsely. Tunnelling between modes gives 66% of it, or 0.81 W/(m K), which is left out of the shares of the heat above. Our own correction for the longest sound waves, which phono3py's mesh samples poorly, gives 2% of the conductivity. In grains of 100 nm, whose walls scatter every phonon, it is 1.22 W/(m K), or 99% as much. That includes 0.81 W/(m K) of tunnelling, which was calculated again with the walls' scattering added to the modes' widths. Of the heat in those grains, tunnelling aside, half is carried below 256 cm⁻¹ and nine tenths below 515, and the lowest three branches carry 24%. Tunnelling isn't calculated again for the mean values without four-phonon scattering and with one isotope of each element, but is held at 0.81 W/(m K).", "By the fitted force constants, the lowest optical mode at Γ is 53 cm⁻¹, moving the atoms mostly perpendicular to c, with 64% of its kinetic energy on Bi (64% on Bi2), 18% on Mn and 18% on O (10% on O2); and the lowest mode of the waves that double the cell, at A, is 16 cm⁻¹, moving the atoms mostly perpendicular to c, with 59% of its kinetic energy on Bi (38% on Bi2 and 21% on Bi1), 22% on Mn (11% on Mn1 and 11% on Mn2) and 19% on O. Under 40 cm⁻¹ the fit can be off by tens of cm⁻¹, and can hide a weak instability. A mode can be low because its atoms are heavy, so these shares needn't show which atom is held most loosely.", "At 600 K its phonons are strongly damped. Heat then also shifts their frequencies, which is left out, and can change the value by a third or more. The widths and the four-phonon share may be too high, and the conductivity too low, since the crystal has stiff bonds, with phonons up to 1389 cm⁻¹, and where such bonds swing, as in a molecular ion, this method can overstate four-phonon scattering.", "A separate calculation of its harmonic spectrum, by frozen waves, found no imaginary mode at its own wavevectors.", "The remaining notes are on the crystal's structure and ground state.", "The crystal's relaxation began in space group P3 with 23 atoms in the primitive cell, and ended within 0.03 Å of the higher symmetry of space group P312.", "The ground state's band edges weren't searched for again with spin–orbit coupling, so its gap with that may be too wide."]}, "run_times": {"this_property": ["Drawing of randomly displaced supercells: 4 s on 4 vCPUs (AMD EPYC).", "r²SCAN+U+rVV10 single point, 36 runs (spin-polarised): from 82 s (230 atoms, 2 k-points) to 5.9 min (230 atoms, 2×2×2 k-mesh) on 16 vCPUs, summing to 81 min.", "PBEsol+U single point (46 atoms, 20 k-points, spin-polarised): 21 s on 16 vCPUs (AMD EPYC).", "PBEsol+U relaxation, 2 runs (46 atoms, spin-polarised): 67 s (20 k-points, 9 steps) and 1.9 min (96 k-points, 2 steps) on 16 vCPUs (AMD EPYC).", "PBEsol+U single point with band energies, 2 runs (46 atoms, 96 k-points, spin-polarised): 1.8 min (bands at 24 k-points) and 3.4 min (bands at 107 k-points) on 16 vCPUs (AMD EPYC).", "PBEsol+U DFPT permittivity and Born charges with their ground state (46 atoms, 48 k-points, further k-points of its own for the field's response, spin-polarised): 5.7 min on 16 vCPUs (AMD EPYC).", "phono3py and FourPhonon, phonon Boltzmann transport with three-phonon scattering and randomly sampled four-phonon processes, after a fit of force constants to given forces (23 atoms, 243 three-phonon q-points): 6.1 min on 16 vCPUs (AMD EPYC).", "Together these used 27 vCPU-hours."]}}